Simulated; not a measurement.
{"title": "BCl* → B* + Cl*, bridging the two atoms of one dimer (Si and Si) on Si₀.₅Ge₀.₅(001)-2×1, strained to the lattice of Si (−2.0%)", "sort": "decomposition of an adsorbed fragment", "process": "epitaxy on Si₀.₅Ge₀.₅ from the vapour, or its doping, pretreatment or contamination", "equation": "BCl* → B* + Cl*", "surface": "Si₀.₅Ge₀.₅(001)-2×1, strained to the lattice of Si (−2.0%): rows of dimers, eight to a cell. It is clean but for the reacting site. The site is the two atoms of one dimer (Si and Si), which the group bridges. In the equation, * marks a group on the surface.", "series": [{"series": "decomposition of an adsorbed fragment, as the reaction changes (crystal: Si₀.₅Ge₀.₅; face: (001)-2×1; cover of the other sites: none; strain: that of growth on Si; bridging the two atoms of one dimer (Si and Si))", "what_changes": "the reaction", "here": "BCl* → B* + Cl*"}, {"series": "decomposition of an adsorbed fragment, as the crystal changes (reaction: BCl* → B* + Cl*; face: (001)-2×1; cover of the other sites: none; strain: that of growth on Si; bridging the two atoms of one dimer (Si and Si))", "what_changes": "the crystal", "here": "Si₀.₅Ge₀.₅"}, {"series": "decomposition of an adsorbed fragment, as the site changes (reaction: BCl* → B* + Cl*; crystal: Si₀.₅Ge₀.₅; face: (001)-2×1; cover of the other sites: none; strain: that of growth on Si)", "what_changes": "the site", "here": "bridging the two atoms of one dimer (Si and Si)"}], "method": {"slab": "The slab has 7 atomic layers, and was built, before its strain, at the weighted mean of the r²SCAN+rVV10 lattice constants of Si and Ge. Its atoms are in one fixed random arrangement, apart from the site's, and other arrangements would give other values. Its lowest two layers are held, as is the underside's ending of H. The top's reconstruction and cover were chosen, and weren't tested against others. For this record DFT relaxed all but the 64 held atoms of the slab's 146 (BGe₅₅Si₅₇H₃₂Cl), in a periodic cell of 15.37 by 15.37 Å at 90° (2.36 nm²) that is 25 Å high.", "dft": "Plane-wave PAW DFT in our DFT code, with a cutoff of 510 eV (around which the plane waves fade out), the single k-point (0.25, 0.25), Gaussian smearing of 0.02 eV and a dipole correction. Structures were converged on r²SCAN+rVV10's own forces, to 0.03 eV/Å unless a doubt says otherwise, by our optimiser, in which a learned potential only chooses the next point. Each energy is then a single point with a search for lower electronic states, magnetic ones included. The values in HSE06-D3(BJ), rev-vdW-DF2 and RPBE are such single points on r²SCAN+rVV10's structures, and not those methods' own minima or saddles. RPBE has no dispersion term, so can put a state that dispersion binds, as it does a large adsorbed molecule, far too high.", "search": "Paths were searched with the potential PET-MAD (PET-MAD-S 1.6, learned from r²SCAN without spin), with D3(BJ) added. From 4 choices of reacting atoms it relaxed 96 poses with the bonds half made, tried to climb from 4 of them to saddles, and drove the bonds from 10 other starts, and found 14 paths, repeats included. The choices were of these sorts: the group's Cl moves to a surface Ge atom that is two bonds from its site; the group's Cl moves to a surface Si atom that is two bonds from its site. 3 of the lowest paths were then tried in DFT. The record gives one that runs downhill from the gas if there is one, and otherwise the lowest, preferring those without side reactions. Each saddle has a negative curvature in DFT, and was followed down on both sides. A lower path, or another reaction altogether, may exist.", "zero_point_terms": "They are harmonic, from the vibrations of 8 atoms at and around the reacting bonds, with all the others held. Each is for r²SCAN+rVV10's own states, and needn't suit a method whose value is between others.", "warnings": "The optimiser's points go through the program's interface for dynamics, which can warn of a trajectory's energy whenever the search jumps to an unrelated structure. A real change of electronic state at a given structure shows against its single point, and is then listed as a doubt."}, "known_errors": ["This sort of step missed our check against measurements. Against a barrier that we estimated from the measured lifetime of SiH₃ on Si(001) and an assumed prefactor, with zero-point terms added and the lowest of our mechanisms, r²SCAN+rVV10 was 0.34 eV too low (36% of its size). On the same structures the error was 0.34 eV (37%) in HSE06-D3(BJ), 0.53 eV (56%) in rev-vdW-DF2, 0.40 eV (43%) in RPBE.", "In 94 random steps of this kind, a second search with two to four times the tries found a path more than 0.1 eV lower, or one with no barrier, in 6, where barriers averaged 1.0 eV. Six slower ones hadn't ended, and neither search can find a mechanism that wasn't among its routes.", "On our structures, mostly of non-metals, VASP's single points repeated 133 of r²SCAN+rVV10's barriers to 0.008 eV on average (1% of their mean size), and 159 reaction energies to 0.012 eV (1%). A finer k-mesh moved such values by under 0.01 eV on average (under 1%), and by 0.17 eV at most.", "Energies are electronic ones, extrapolated to no smearing, with no zero-point, thermal or entropy terms and no spin–orbit coupling. They hold for this slab and coverage, and the slab's size wasn't varied for this case."], "reacting_bonds": {"site_and_mechanism": "the group's Cl moves to a surface Si atom that is two bonds from its site", "bonds_to_form": ["Cl146–Si15"], "bonds_to_break": ["B145–Cl146"]}, "outcome": "One saddle was found on the path.", "values": [{"quantity": "barrier", "definition": "The energy of the saddle less that of the surface before the step. The path itself starts 0.06 eV above the latter, and no barrier between those two was calculated.", "eV": {"r²SCAN+rVV10": 1.07, "HSE06-D3(BJ)": 1.15, "rev-vdW-DF2": 0.94, "RPBE": 1.09}, "agreement": "The slab's 3 methods with dispersion span 0.21 eV, or 20% of r²SCAN+rVV10's value.", "zero_point_term_to_add_eV": {"r²SCAN+rVV10": -0.03}}, {"quantity": "reverse barrier", "definition": "The energy of the saddle less that of the path's end.", "eV": {"r²SCAN+rVV10": 0.62, "HSE06-D3(BJ)": 0.68, "rev-vdW-DF2": 0.55, "RPBE": 0.61}, "agreement": "The slab's 3 methods with dispersion span 0.13 eV, or 21% of r²SCAN+rVV10's value.", "zero_point_term_to_add_eV": {"r²SCAN+rVV10": -0.02}}, {"quantity": "reaction energy", "definition": "The energy of the path's end less that of the surface before the step. It's negative where the step releases energy. The product is the minimum in which this path ends, and may not be the lowest.", "eV": {"r²SCAN+rVV10": 0.45, "HSE06-D3(BJ)": 0.47, "rev-vdW-DF2": 0.39, "RPBE": 0.48}, "agreement": "The slab's 3 methods with dispersion agree on the sign, and span 0.08 eV, or 18% of r²SCAN+rVV10's value. RPBE, without dispersion, has the same sign as r²SCAN+rVV10.", "zero_point_term_to_add_eV": {"r²SCAN+rVV10": -0.01}}], "rate_constants": {"about": "log₁₀ of rates in s⁻¹ over one saddle at one site, by harmonic transition-state theory. Each takes its method's energies, and r²SCAN+rVV10's quantum vibrations of the atoms that the zero-point terms cover, with those under 50 cm⁻¹ raised to that. The spread is that of the methods with dispersion. It isn't the whole error, since tunnelling, other paths, anharmonic motion and the other atoms' entropy are left out. None is given where a barrier is too low for the theory, or from a molecule that the method binds by under 3kT. They haven't been checked against measurements, and aren't rates of growth or etching.", "tables": [{"of": "From the surface before the step over the saddle.", "rates": [{"celsius": 400, "log10_per_second": {"r²SCAN+rVV10": 4.5, "HSE06-D3(BJ)": 3.9, "rev-vdW-DF2": 5.5, "RPBE": 4.4}, "spread_in_decades": 1.6}, {"celsius": 600, "log10_per_second": {"r²SCAN+rVV10": 6.3, "HSE06-D3(BJ)": 5.9, "rev-vdW-DF2": 7.1, "RPBE": 6.2}, "spread_in_decades": 1.2}, {"celsius": 800, "log10_per_second": {"r²SCAN+rVV10": 7.5, "HSE06-D3(BJ)": 7.1, "rev-vdW-DF2": 8.1, "RPBE": 7.4}, "spread_in_decades": 1.0}, {"celsius": 1000, "log10_per_second": {"r²SCAN+rVV10": 8.3, "HSE06-D3(BJ)": 7.9, "rev-vdW-DF2": 8.8, "RPBE": 8.2}, "spread_in_decades": 0.9}]}, {"of": "Backwards from the path's end over the saddle.", "rates": [{"celsius": 400, "log10_per_second": {"r²SCAN+rVV10": 7.6, "HSE06-D3(BJ)": 7.2, "rev-vdW-DF2": 8.2, "RPBE": 7.8}, "spread_in_decades": 1.0}, {"celsius": 600, "log10_per_second": {"r²SCAN+rVV10": 8.7, "HSE06-D3(BJ)": 8.4, "rev-vdW-DF2": 9.1, "RPBE": 8.8}, "spread_in_decades": 0.7}, {"celsius": 800, "log10_per_second": {"r²SCAN+rVV10": 9.4, "HSE06-D3(BJ)": 9.1, "rev-vdW-DF2": 9.7, "RPBE": 9.4}, "spread_in_decades": 0.6}, {"celsius": 1000, "log10_per_second": {"r²SCAN+rVV10": 9.8, "HSE06-D3(BJ)": 9.6, "rev-vdW-DF2": 10.1, "RPBE": 9.9}, "spread_in_decades": 0.5}]}]}, "notes": ["A separate search over sites and conformers found no product of this equation alone that lies more than 0.05 eV below this path's.", "Some of this surface's bare mixed dimers have Si up, as a row's tilts were started alternating. ", "HSE06-D3(BJ)'s values are less sure, since the program warned of the surface before the step, the saddle and the path's end (dispersion reference change)."], "states": {"about": "All of these are r²SCAN+rVV10's, unless a key names another method. An atom's number is its place in the cell, and a bonded neighbour is any atom within about 1.3 times the sum of the covalent radii, which at a saddle can be a mere contact. Energies count from the surface before the step, with any arriving gas far away. An imaginary wavenumber is from DFT's curvature along a direction that the optimiser's model gave, so its size is a lower limit. Bader's charges are left out where their basins were doubtful, and on a slab with covalent bonds between like atoms, where their signs can mislead. Löwdin's are on another scale, and are too positive by the electrons that their orbitals miss, as their mean shows. A slab's gap and edges are those of the whole thin slab at its k-points, surface states and underside included, so they aren't the material's own. Those points omit Γ, so they can overstate even the slab's gap, and serve only to compare states. The dipole is the whole cell's, and is positive where its positive end is on top.", "in_order": [{"state": "the surface before the step", "is": "a minimum", "energy_eV": 0.0, "lengths_Å": {"Cl146–Si15": 5.89, "B145–Cl146": 1.74}, "bonded_neighbours_Å": {"Si15": "Si31 2.38, Si27 2.38, Ge16 2.39", "B145": "Cl146 1.74, Si11 1.95, Si12 1.96", "Cl146": "B145 1.74"}, "loewdin_charges_e": {"Si15": -0.1, "B145": -0.26, "Cl146": 0.06, "mean of all atoms": 0.04}, "gap_eV": {"r²SCAN+rVV10": 0.82, "HSE06-D3(BJ)": 1.2}, "band_edges_from_the_vacuum_eV": {"r²SCAN+rVV10": {"highest_filled": -5.3, "lowest_empty": -4.49}, "HSE06-D3(BJ)": {"highest_filled": -5.45, "lowest_empty": -4.25}}, "dipole_e_Å": -0.27}, {"state": "the path's start", "is": "a minimum", "energy_eV": 0.06, "lengths_Å": {"Cl146–Si15": 4.02, "B145–Cl146": 1.73}}, {"state": "the saddle", "is": "a saddle", "energy_eV": 1.07, "lengths_Å": {"Cl146–Si15": 2.21, "B145–Cl146": 2.43}, "angles_deg": {"B145–Cl146–Si15": 94}, "imaginary_wavenumber_per_cm": 187, "bonded_neighbours_Å": {"Si15": "Cl146 2.21, Si27 2.37, Si31 2.39, Ge16 2.45", "B145": "Si11 1.90, Si12 1.93", "Cl146": "Si15 2.21"}, "loewdin_charges_e": {"Si15": 0.33, "B145": -0.29, "Cl146": -0.09, "mean of all atoms": 0.04}, "gap_eV": {"r²SCAN+rVV10": 0.73, "HSE06-D3(BJ)": 1.1}, "dipole_e_Å": -0.28}, {"state": "the path's end", "is": "a minimum", "energy_eV": 0.45, "lengths_Å": {"Cl146–Si15": 2.09, "B145–Cl146": 4.41}, "bonded_neighbours_Å": {"Si15": "Cl146 2.09, Si31 2.35, Si27 2.36, Ge16 2.51", "B145": "Si11 1.88, Si12 1.88", "Cl146": "Si15 2.09"}, "loewdin_charges_e": {"Si15": 0.38, "B145": -0.28, "Cl146": -0.25, "mean of all atoms": 0.04}, "gap_eV": {"r²SCAN+rVV10": 0.75, "HSE06-D3(BJ)": 1.14}, "dipole_e_Å": -0.43}]}, "structures": {"about": "Positions in Å of the reacting groups and the atoms that hold them, with the vacuum along +z. The slab is periodic in its plane, so two bonded atoms may be printed a cell apart. The minima and saddles are r²SCAN+rVV10's.", "the path's start": "Si11 8.38 7.72 15.27; Si12 10.92 7.75 15.27; Si15 8.86 11.54 14.85; Ge16 11.12 11.62 15.66; Si27 7.80 9.62 14.06; Si31 7.81 13.43 14.01; B145 9.65 8.09 16.72; Cl146 9.65 9.22 18.03", "the saddle": "Si11 8.15 7.70 15.08; Si12 10.82 7.95 15.27; Si15 8.82 11.36 15.22; Ge16 11.22 11.67 15.62; Si27 7.82 9.66 13.89; Si31 7.83 13.28 14.20; B145 9.33 8.22 16.47; Cl146 8.46 10.39 17.17", "the path's end": "Si11 8.23 7.74 15.13; Si12 11.02 7.78 15.13; Si15 8.57 11.56 15.31; Ge16 11.04 11.60 15.74; Si27 7.81 9.74 14.00; Si31 7.85 13.38 14.01; B145 9.62 7.76 16.39; Cl146 7.50 11.57 17.10"}, "run_times": ["relaxations with the learned potential PET-MAD and D3(BJ) (146 atoms): 47 s on 8 vCPUs (Intel Xeon).", "r²SCAN+rVV10 relaxation in our DFT code, with the learned potential PET-MAD choosing the steps, 13 runs (146 atoms): 68 to 240 s each on 16 vCPUs (AMD EPYC, Intel Xeon).", "r²SCAN+rVV10 single point in our DFT code, with a search for lower electronic states, 16 runs (146 atoms): 218 to 509 s each on 16 vCPUs (AMD EPYC, Intel Xeon, Intel Xeon 6975P-C).", "search for the step's paths with the learned potential PET-MAD and D3(BJ) (146 atoms): 1,023 s on 16 vCPUs (Intel Xeon).", "r²SCAN+rVV10 search for saddles and their ends in our DFT code, with the learned potential PET-MAD choosing the steps (146 atoms): 1,463 s on 16 vCPUs (Intel Xeon).", "rev-vdW-DF2 single point in our DFT code, with a search for lower electronic states (146 atoms): 100 s on 16 vCPUs (AMD EPYC).", "RPBE single point in our DFT code, with a search for lower electronic states (146 atoms): 86 s on 16 vCPUs (AMD EPYC).", "HSE06-D3(BJ) single point in our DFT code, with a search for lower electronic states (146 atoms): 1,167 s on 16 vCPUs (AMD EPYC).", "rev-vdW-DF2 single points on 2 structures in our DFT code, with a search for lower electronic states (146 atoms): 293 s on 16 vCPUs (Intel Xeon).", "RPBE single points on 2 structures in our DFT code, with a search for lower electronic states (146 atoms): 705 s on 16 vCPUs (Intel Xeon).", "HSE06-D3(BJ) single points on 2 structures in our DFT code, with a search for lower electronic states (146 atoms): 69 s on one H100.", "r²SCAN+rVV10 force constants by finite differences in our DFT code, 3 runs (146 atoms): 697 to 1,954 s each on 16 vCPUs (AMD EPYC, Intel Xeon).", "search for the lowest product with the learned potential PET-MAD and D3(BJ) (146 atoms): 294 s on 16 vCPUs (Intel Xeon)."]}